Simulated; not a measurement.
{"formula": "KSi2P3", "space_group": "C2/c", "property": "point defect", "of": {"defect": "Si on P's site", "site": ["P", "8f", 0.1345, 0.1942, 0.3151]}, "method": {"name": "HSE06 supercell at one k-point, with the atoms held where r²SCAN left them after a search in PBEsol, and corrected for its size", "program": "VASP 6.6.1, with our DFT code for the band gap and the permittivities, and pydefect 0.10.1 for the correction", "known_error": "This sort of defect wasn't checked systematically, but donors' levels deeper than 0.1 eV were 0.3 eV from measured ones on average, and anion vacancies' 0.5 eV."}, "notes": ["Charges from +1 to −1 were calculated, in a supercell of 96 atoms whose images lie 10.2 Å apart. There, at one mean-value k-point, away from Γ, VASP relaxed ten defect structures with PBEsol, and then, with r²SCAN, the best at each charge that the defect held. A relaxation stops, often at its first step in the second functional, once it is predicted to gain under 4 meV more in the first or 8 meV in the second, and that gain is counted. One that runs out of steps may have up to 50 meV left. The size correction (after Kumagai and Oba) uses a static permittivity of 8.9 to 11.3 by axis. Of three sites it is on the one that is lowest at a charge of −1, by 0.04 and 0.57 eV in PBEsol. Its other charges were started only there, and on another site its levels may differ. Of the six sites that P has, only three were calculated.", "Only the nearest neighbours are listed, so longer bonds may be left out.", "The remaining notes are on the crystal's structure and ground state.", "The gap in r²SCAN is typically 20 to 30% too narrow, by our tests."], "values": {"host_band_gap_eV": 1.68, "stable_charges": [1, 0, -1], "transition_levels": [{"charges": "+1/0", "above_valence_band_eV": 0.29, "below_conduction_band_eV": 1.39}, {"charges": "0/-1", "above_valence_band_eV": 0.99, "below_conduction_band_eV": 0.69}]}, "structure": {"cell": {"a": 10.17, "b": 10.169, "c": 21.15, "beta": 96.91}, "sites": [["K", "8f", 0.0791, 0.1877, 0.0678], ["K", "8f", 0.1703, 0.4371, 0.432], ["Si", "4e", 0, 0.0605, 0.25], ["Si", "4e", 0, 0.5643, 0.25], ["Si", "8f", 0.0311, 0.1876, 0.874], ["Si", "8f", 0.2191, 0.4376, 0.6265], ["Si", "8f", 0.2481, 0.1876, 0.75], ["P", "8f", 0.0786, 0.3129, 0.5637], ["P", "8f", 0.1019, 0.4306, 0.185], ["P", "8f", 0.1155, 0.0554, 0.6838], ["P", "8f", 0.1345, 0.1942, 0.3151], ["P", "8f", 0.1487, 0.3197, 0.8162], ["P", "8f", 0.1719, 0.0624, 0.9364]], "relaxed_in": "r²SCAN", "starting_structure": "a measured one from the Crystallography Open Database"}, "ground_state": {"method": "r²SCAN", "program": "our DFT code", "energy_above_hull_meV_per_atom": 0, "magnetic_order": "none"}, "notes_on_the_results": {"notes": ["VASP then ran HSE06 on three of the defect's structures and on the perfect cell, with the atoms held. Those are the states that were stable in r²SCAN or might become so, and the hybrid hasn't tested any other charge. The valence-band top is the perfect cell's highest level, moved by r²SCAN's step from its k-point to the true top, and the gap of 1.7 eV is HSE06's by our DFT code.", "As the Fermi level rises through the gap, the defect's charge goes from +1 to 0, then −1. (+1/0) lies 0.29 eV above the valence-band top and 1.39 eV below the conduction-band bottom. (0/−1) lies 0.99 eV above the valence-band top and 0.69 eV below the conduction-band bottom.", "Counting from the valence-band top, the study from r²SCAN's energies, in the same gap, has (+1/0) at 0.33 eV; (0/−1) at 1.03 eV.", "At a charge of −1, it has 3 Si at 2.31 Å, where P had 3 Si at 2.27 Å. At a charge of 0, with one unpaired electron and 52% of the atoms' spin on one Si, it has 3 Si at 2.32 Å, where P had 3 Si at 2.27 Å. At a charge of +1, it has 3 Si at 2.34 to 2.46 Å and 1 P at 2.69 Å, where P had 3 Si at 2.27 Å, and lies 0.3 Å off the site."]}, "run_times": {"this_property": ["Our DFT code, r²SCAN single point (48 atoms, 15 k-points): 9 s on 16 vCPUs (AMD EPYC).", "Our DFT code, HSE06 single point with band energies (48 atoms, 9 k-points, bands at 1 k-point): 3.2 min on 32 vCPUs (Intel Xeon).", "Our DFT code, r²SCAN single point with band energies (48 atoms, 18 k-points, bands at 4 k-points): 28 s on 4 vCPUs (Intel Xeon 6975P-C).", "Our DFT code, r²SCAN DFPT Γ-point phonons, permittivity and Born charges with their ground state (48 atoms, 24 k-points, further k-points of its own for the field's response): 5.1 min on 16 vCPUs (AMD EPYC).", "pydefect, finite-size charge corrections, 11 runs: 2 to 3 s each on 4 vCPUs, summing to 23 s.", "Its runs, timed or not, include those on the perfect crystal, and the semilocal search for the defect's structures."]}}